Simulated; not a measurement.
{"formula": "Y2Au6Si3", "space_group": "P-62m", "property": "Bader charges", "method": {"name": "r²SCAN, with Bader's analysis of the density", "program": "our DFT code", "known_error": "In our tests on over 100 crystals, our DFT code's and VASP's mean charges of an element differed by 0.01 e in the median, and by about 0.3 e at most, in perchlorates, where our DFT code's match a calculation with all the electrons."}, "notes": ["Sites are numbered by element in the order of the structure's list, and are given only where an element's atoms differ by 0.05 e or more.", "A Bader charge is not an oxidation state: in a salt it's usually smaller, and in an alloy it also counts how the atoms share the space.", "Our own script averages the atoms' charges, and gives any maximum of the density on a bond between two like atoms of a non-metal or metalloid to those atoms.", "Electrons between the atoms, as in an electride, count as an atom's unless the density has a maximum there.", "The values leave out spin–orbit coupling."], "values": {"mean_charges_e": {"Y": 1.87, "Au": -1.01, "Si": 0.77}, "charges_of_unlike_sites_e": {"Au1": -0.96, "Au2": -1.05}, "mean_basin_volumes_Å3": {"Y": 15.6, "Au": 23.8, "Si": 13.1}}, "structure": {"cell": {"a": 7.532, "c": 4.337}, "sites": [["Y", "2c", "1/3", "2/3", 0], ["Au", "3f", 0.218, 0, 0], ["Au", "3g", 0.6723, 0, 0.5], ["Si", "3g", 0.3551, 0, 0.5]], "relaxed_in": "r²SCAN", "starting_structure": "a calculated one from the Alexandria database"}, "ground_state": {"method": "r²SCAN", "program": "our DFT code", "energy_above_hull_meV_per_atom": 0, "magnetic_order": "none"}, "run_times": {"this_property": ["Our DFT code, r²SCAN single point with Bader charges (11 atoms, 588 k-points): 42 s on 4 vCPUs (AMD EPYC)."]}}